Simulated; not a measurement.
{"formula": "Sr4CoRuO8", "space_group": "Cmmm", "property": "relaxed structure and formation energy", "method": {"name": "r²SCAN+U (U = 2.3 eV on Co)", "program": "dft", "known_error": "On oxides and halides with a U in our tests, it missed measured formation enthalpies by 0.03 eV per atom and volumes by 1% on average. Its competing phases and elements may have used any of our builds. Put on one zero, their energies agreed within 0.13 meV per atom in nine of ten, but about one magnetic run in fifty ended in another state."}, "notes": ["A learned potential took the relaxation's first steps, and DFT finished it. No distortion of lower symmetry was looked for, except any that an order of spins or orbitals brings, so the crystal may be unstable against one.", "The hull is built from a list of measured and predicted phases of these elements, in the same method. Most of those were relaxed by a learned potential and then loosely by DFT, which in a few left the potential's cell as it was.", "The energies of the metals with a U, and of O₂, F₂ and Cl₂, each have a shift that is fitted to measured formation enthalpies.", "A label such as Sr1 counts that element's sites, in the structure's order.", "The formation energy is relative to fcc Sr (ferromagnetic in r²SCAN, unlike the real metal; the moments lower that metal by about 8 meV per Sr atom), Co's fitted energy, hcp Ru and O₂'s fitted energy.", "Its gap is called direct or indirect in the zone of the magnetic cell, which is twice as large as the crystal's primitive cell and folds its bands.", "The calculation leaves out spin–orbit coupling, which is strong on Ru, and can change or remove the moments, and with them the order and any gap.", "r²SCAN+U can choose the wrong magnetic order, or give one to a crystal that really has none."], "caution": "Some of these results are doubtful; see the notes after them.", "values": {"formation_energy_eV_per_atom": -2.438, "energy_above_hull_meV_per_atom": 0, "band_gap_eV": 1.23, "gap_is_direct": false, "least_direct_gap_eV": 1.24, "density_g_per_cm3": 5.53, "volume_Å3_per_atom": 13.71, "magnetic_order": "antiferromagnetic", "kind_of_order_is_decided_in_this_method": false, "net_moment_μB_per_formula_unit": 0.0, "dimensions_of_bonding": 3, "is_polar": false, "nearest_neighbours_Å": {"Ru–O": 1.93, "Co–O": 1.94, "Sr–O": 2.45}, "neighbours": {"Sr1 and Sr2": "9 O at 2.45 to 2.79 Å", "Co": "6 O (2 at 1.94 and 4 at 2.01 Å) [CoO₆ octahedron]", "Ru": "6 O (4 at 1.93 and 2 at 1.99 Å) [RuO₆ octahedron]", "O1": "1 Co at 1.94 Å and 5 Sr (1 at 2.48 and 4 at 2.79 Å)", "O2": "1 Ru at 1.99 Å and 5 Sr (1 at 2.45 and 4 at 2.79 Å)", "O3": "1 Ru at 1.93 Å, 1 Co at 2.01 Å (Ru–O–Co 180°) and 4 Sr (2 at 2.64 and 2 at 2.65 Å)"}, "shortest_distances_of_other_pairs_Å": {"Sr–Co": 3.29, "Sr–Ru": 3.29, "Sr–Sr": 3.5, "Co–Ru": 3.94}, "lowest_mixture_of_other_formulas": [{"formula": "Sr6Co2RuO12", "space_group": "C2/m", "share_of_atoms": 0.5, "formation_energy_eV_per_atom": -2.375, "structure_is_by_analogy": true}, {"formula": "Sr6CoRu2O12", "space_group": "C2/m", "share_of_atoms": 0.5, "formation_energy_eV_per_atom": -2.464, "structure_is_by_analogy": true}], "energy_above_that_mixture_meV_per_atom": -18}, "structure": {"cell": {"a": 5.569, "b": 12.38, "c": 5.567}, "sites": [["Sr", "4i", 0, 0.357, 0], ["Sr", "4j", 0, 0.1415, 0.5], ["Co", "2a", 0, 0, 0], ["Ru", "2c", 0.5, 0, 0.5], ["O", "4i", 0, 0.1567, 0], ["O", "4j", 0, 0.3391, 0.5], ["O", "8o", 0.2553, 0, 0.2553]], "relaxed_in": "r²SCAN+U (U = 2.3 eV on Co)", "before_relaxation": {"source": "a guess, made by putting other elements into another crystal's structure, and relaxing or resizing it with learned potentials", "space_group": "Cmmm", "cell": {"a": 5.419, "b": 12.53, "c": 5.412}, "sites": [["Sr", "4i", 0, 0.354, 0], ["Sr", "4j", 0, 0.1429, 0.5], ["Co", "2a", 0, 0, 0], ["Ru", "2c", 0.5, 0, 0.5], ["O", "4i", 0, 0.1558, 0], ["O", "4j", 0, 0.3405, 0.5], ["O", "8o", 0.2478, 0, 0.2478]]}}, "notes_on_the_results": {"notes": ["Through its 9 O, Sr1 shares faces with 5 Sr, 2 Co and 2 Ru, edges with 4 Sr, and corners with 8 Sr and 1 Co. Through its 9 O, Sr2 shares faces with 5 Sr, 2 Co and 2 Ru, edges with 4 Sr, and corners with 8 Sr and 1 Ru. Through its 6 O, Co shares faces with 8 Sr, and corners with 2 Sr and 4 Ru. Through its 6 O, Ru shares faces with 8 Sr, and corners with 2 Sr and 4 Co.", "Another structure of this formula, one from our own calculations in space group C2/m, lies 22 meV per atom above the crystal.", "The relaxed crystal is itself among the listed phases, one built by analogy with a form of Sr₄FeRuO₈.", "Occupations of the d shells' natural orbitals, out of 1 for each spin, with U = 2.3 eV on Co: Co, majority 1.00 × 3, 0.99 × 2 and minority 0.98, 0.40, 0.19, 0.18 × 2.", "The electrons with a U may settle in several states, and this is the lowest that a search found in this cell.", "The crystal has moments on Ru, which has no U, and in our tests on such compounds the gap in r²SCAN+U was typically a third of HSE06's."]}, "run_times": {"relaxation_and_ground_state": ["The learned potential PET-OMat, first guess at the structure, which DFT may not use (14 atoms): 9 s on 4 vCPUs (AMD EPYC).", "r²SCAN+U single point (14 atoms, 48 k-points, spin-polarised): 16 s on 4 vCPUs (AMD EPYC).", "r²SCAN+U search for the lowest filling of the orbitals, 3 runs (spin-polarised, light settings): from 17 s (28 atoms, 8 k-points) to 2.8 min (14 atoms, 3×3×3 k-mesh) on 4 vCPUs (AMD EPYC), summing to 3.8 min.", "r²SCAN+U single point, 13 runs: from 10 s (14 atoms, 48 k-points, light settings) to 26 s (28 atoms, 24 k-points, spin-polarised, light settings) on 4 vCPUs (AMD EPYC), summing to 3.5 min.", "r²SCAN+U single point, 4 runs (spin-polarised): from 9 s (28 atoms, 24 k-points, light settings) to 18 s (28 atoms, 100 k-points) on 16 vCPUs (AMD EPYC), summing to 49 s.", "r²SCAN+U relaxation, 2 runs (14 atoms, spin-polarised, 6 steps): 12 s (48 k-points) and 17 s (120 k-points) on 16 vCPUs (AMD EPYC).", "r²SCAN+U single point with band energies, 2 runs (28 atoms, 100 k-points, spin-polarised): 20 s (bands at 13 k-points) and 43 s (bands at 58 k-points) on 16 vCPUs (AMD EPYC).", "Together these used 68 vCPU-minutes."]}}